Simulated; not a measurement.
{"formula": "NaBa3IrO6", "space_group": "R-3c", "property": "relaxed structure and formation energy", "method": {"name": "r²SCAN", "program": "our DFT code", "known_error": "On oxides and halides in our tests, it missed measured formation enthalpies by 0.07 eV per atom and volumes by 1% on average. Its competing phases and elements may have used any of our builds. Put on one zero, their energies agreed within 0.13 meV per atom in nine of ten, but about one magnetic run in fifty ended in another state."}, "notes": ["A learned potential took the relaxation's first steps, and DFT finished it. No distortion of lower symmetry was looked for, except any that an order of spins or orbitals brings, so the crystal may be unstable against one.", "The values with spin–orbit coupling rest on a further run, with no atom moved and the spins started along c. All the others leave it out. In our tests on six compounds, our DFT code and VASP differed by 0.01 eV per atom on average in the coupling's effect on the formation energy.", "The hull is built from a list of measured and predicted phases of these elements, in the same method. Most of those were relaxed by a learned potential and then loosely by DFT, which in a few left the potential's cell as it was.", "In our tests the cohesive energies of 22 transition metals missed by 0.4 eV per atom on average, and a compound carries its elements' errors in proportion.", "The formation energy is relative to bcc Na, bcc Ba, fcc Ir and O₂ molecules.", "Our list of phases has no other structure of this formula, so none was compared.", "Its gap is called direct or indirect in the zone of the magnetic cell, which is 4 times as large as the crystal's primitive cell and folds its bands.", "The magnetic orders were compared without spin–orbit coupling, which is strong on Ir, and can change which is lowest.", "r²SCAN can choose the wrong magnetic order, or give one to a crystal that really has none."], "caution": "Some of these results are doubtful; see the notes after them.", "structure": {"cell": {"a": 10.143, "c": 11.9}, "sites": [["Na", "6a", 0, 0, 0.25], ["Ba", "18e", 0.3562, 0, 0.25], ["Ir", "6b", 0, 0, 0], ["O", "36f", 0.0169, 0.167, 0.4008]], "relaxed_in": "r²SCAN", "before_relaxation": {"source": "a measured one from the Crystallography Open Database", "space_group": "R-3c", "cell": {"a": 10.128, "c": 11.905}, "sites": [["Na", "6a", 0, 0, 0.25], ["Ba", "18e", 0.3561, 0, 0.25], ["Ir", "6b", 0, 0, 0], ["O", "36f", 0.0173, 0.1674, 0.4014]]}}, "values": {"formation_energy_eV_per_atom": -2.248, "energy_above_hull_meV_per_atom": 0, "cohesive_energy_eV_per_atom": 5.1, "band_gap_eV": 0.28, "gap_is_direct": true, "least_direct_gap_eV": 0.28, "density_g_per_cm3": 6.8, "volume_Å3_per_atom": 16.06, "magnetic_order": "antiferromagnetic", "kind_of_order_is_decided_in_this_method": true, "net_moment_μB_per_formula_unit": 0.0, "formation_energy_with_spin_orbit_eV_per_atom": -2.26, "band_gap_with_spin_orbit_eV": 0.27, "dimensions_of_bonding": 3, "is_polar": false, "nearest_neighbours_Å": {"Ir–O": 2.0, "Na–O": 2.41, "Ba–O": 2.7}, "neighbours": {"Na": "6 O at 2.41 Å [distorted NaO₆ trigonal prism]", "Ba": "8 O at 2.70 to 2.89 Å", "Ir": "6 O at 2.00 Å [IrO₆ octahedron]", "O": "1 Ir at 2.00 Å, 1 Na at 2.41 Å and 4 Ba at 2.70 to 2.89 Å"}, "shortest_distances_of_other_pairs_Å": {"Na–Ir": 2.97, "Ba–Ir": 3.42, "Na–Ba": 3.61, "Ba–Ba": 3.83}, "lowest_mixture_of_other_formulas": [{"formula": "NaBa4Ir2O9", "space_group": "P321", "share_of_atoms": 0.545, "formation_energy_eV_per_atom": -2.131, "structure_is_by_analogy": true}, {"formula": "BaO", "space_group": "Fm-3m", "share_of_atoms": 0.227, "formation_energy_eV_per_atom": -2.759, "structure_is_from": "the Materials Project"}, {"formula": "Na4IrO5", "space_group": "P-1", "share_of_atoms": 0.114, "formation_energy_eV_per_atom": -1.471, "structure_is_by_analogy": true}, {"formula": "NaBa2IrO6", "space_group": "Fm-3m", "share_of_atoms": 0.114, "formation_energy_eV_per_atom": -1.982, "structure_is_from": "Alexandria"}], "energy_above_that_mixture_meV_per_atom": -66}, "measured": ["Measured at an unlisted temperature: a = 10.128 Å and c = 11.905 Å (Zeitschrift für Naturforschung B 51, 1204, 1996; COD 2002787). The relaxed volume is 0.2% larger. In the measured cell, the relaxed fractional coordinates put every atom within 0.01 Å of its measured place.", "Measured: volume 16.02 Å³/atom (diffraction)."], "notes_on_the_results": {"notes": ["Through its 6 O, Na shares faces with 2 Ir, edges with 9 Ba, and corners with 6 Ba. Through its 8 O, Ba shares faces with 4 Ba and 2 Ir, edges with 3 Na and 4 Ba, and corners with 2 Na, 4 Ba and 2 Ir. Through its 6 O, Ir shares faces with 2 Na and 6 Ba, and corners with 6 Ba.", "The relaxed crystal is itself among the listed phases, one from the Materials Project, and the Materials Project or the COD lists a sample in its space group.", "In its magnetic order, a distortion strains the crystal by up to 0.8% and shifts atoms by up to 0.05 Å, which is averaged out in the structure that is given. Before that averaging, Ir has 6 O (2 at 1.95 and 4 at 2.03 Å).", "Spin–orbit coupling changes the gap by at most a third, and on average narrows the direct gaps by under a third of the least one, so the bands are taken not to be inverted by it. Its band edges weren't searched for again with spin–orbit coupling, so its gap with that may be too wide.", "Without a U, the gap in r²SCAN of a compound with moments on an open d shell can be several times too narrow.", "By the formula's charges, its Ir has four 5d electrons, and in an octahedron spin–orbit coupling usually leaves such an ion with no moment (J = 0). So the real crystal may well have no moments on Ir, and no order of them. In our tests K₂OsBr₆ and Ba₂YIrO₆ kept their moments even with the coupling, though both are really non-magnetic (Warzanowski et al., doi:10.1103/PhysRevB.108.125120, 2023; and Hammerath et al., arXiv:1707.06027, 2017)."]}, "run_times": {"relaxation_and_ground_state": ["The learned potential PET-MAD, first guess at the structure, which DFT may not use (22 atoms): 13 s on 4 vCPUs (AMD EPYC).", "Our DFT code, r²SCAN single point, 3 runs (22 atoms): from 9 s (108 k-points, light settings) to 26 s (32 k-points, spin-polarised) on 4 vCPUs (AMD EPYC), summing to 55 s.", "Our DFT code, r²SCAN single point, 18 runs (spin-polarised): from 11 s (22 atoms, 108 k-points, light settings) to 3.0 min (88 atoms, 32 k-points) on 16 vCPUs (AMD EPYC), summing to 17 min.", "Our DFT code, r²SCAN relaxation, 9 runs (spin-polarised): from 18 s (22 atoms, 112 k-points, 4 steps) to 11 min (88 atoms, 72 k-points, 5 steps) on 16 vCPUs (AMD EPYC), summing to 28 min.", "Our DFT code, r²SCAN single point (22 atoms, 108 k-points, spin-polarised, light settings): 28 s on 16 vCPUs (AMD EPYC).", "Our DFT code, r²SCAN single point with band energies, 4 runs (88 atoms, spin-polarised): from 96 s (12 k-points, bands at 12 k-points) to 6.7 min (32 k-points, bands at 77 k-points) on 16 vCPUs (AMD EPYC), summing to 18 min.", "Our DFT code, r²SCAN+SOC single point with band energies (88 atoms, 12 k-points, bands at 12 k-points): 3.2 h on 16 vCPUs (AMD EPYC).", "Together these used 68 vCPU-hours."]}}